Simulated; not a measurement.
{"formula": "Rb2TlMo3F12", "space_group": "C2/m", "property": "effective masses", "method": {"name": "r²SCAN+U without spin–orbit coupling or phonons, as the bare bands' conductivity masses, averaged over each edge's carriers at 300 K", "program": "The DFT code and BoltzTraP2 26.3.1"}, "notes": ["A carrier's mass is the harmonic mean over directions.", "The distance to the next band is the least at one k-point, among the states within 0.1 eV of the edge.", "A density-of-states mass is that of one band with both spins which would hold as many carriers.", "Spin–orbit coupling on its heavy atoms can change the masses markedly.", "The moments are held in their order, which a real crystal may have lost at 300 K. Another order, even of nearly the same energy, can halve or double a heavy mass.", "Values are capped at 50 mₑ. A heavier mass is only rough, and the interpolation's noise can make it far too light.", "These masses can depend strongly on the U, and with the same U two codes differed by a quarter in one of our tests. Real carriers in such a crystal may hop as small polarons, which are left out.", "Coordinates of k are in the reciprocal axes of the conventional cell.", "The remaining notes are on the crystal's structure and ground state.", "The gap in r²SCAN+U may be too narrow, but a U on Mo or W can also open a gap in a crystal that is really a metal.", "r²SCAN+U can choose the wrong magnetic order, or give one to a crystal that really has none."], "caution": "Some of these results are doubtful; see the notes after them.", "structure": {"cell": {"a": 13.451, "b": 7.754, "c": 7.516, "beta": 120.04}, "sites": [["Rb", "4i", 0.3387, 0, 0.0933], ["Tl", "2a", 0, 0, 0], ["Mo", "2c", 0, 0, 0.5], ["Mo", "4f", 0.25, 0.25, 0.5], ["F", "4i", 0.1235, 0, 0.7977], ["F", "4i", 0.3126, 0, 0.5763], ["F", "8j", 0.0822, 0.1897, 0.424], ["F", "8j", 0.2011, 0.2141, 0.1987]], "relaxed_in": "r²SCAN+U (U = 2.7 eV on Mo)", "starting_structure": "a calculated one from the Alexandria database"}, "values": {"electron_mass_mₑ": 1.6, "electron_masses_by_direction_mₑ": {"along b": 1.0, "along a": 1.1, "normal to the ab plane": "over 50"}, "electron_density_of_states_mass_mₑ": 2.5, "effective_density_of_conduction_states_at_300_K_per_cm3": 1e+20, "conduction_bottom_at": "zone-boundary point k = (0, 0, 0.5)", "distance_to_the_next_conduction_band_of_its_spin_eV": 0.12, "distance_to_the_conduction_bottom_of_the_other_spin_eV": 0.01, "hole_mass_mₑ": 4.2, "hole_masses_by_direction_mₑ": {"along b": 1.5, "along c": 48, "normal to the bc plane": "over 50"}, "hole_density_of_states_mass_mₑ": 6.2, "effective_density_of_valence_states_at_300_K_per_cm3": 3.9e+20, "valence_top_at": "Γ", "distance_to_the_next_valence_band_of_its_spin_eV": 0.15, "distance_to_the_valence_top_of_the_other_spin_eV": 0.21}, "ground_state": {"method": "r²SCAN+U", "program": "dft", "energy_above_hull_meV_per_atom": 16, "magnetic_order": "ferrimagnetic"}, "notes_on_the_results": {"notes": ["Electrons, whose edge lies at the zone-boundary point k = (0, 0, 0.5): 1.01 mₑ along b, 1.13 along a and 86 normal to the ab plane, with a harmonic mean of 1.59. Their density-of-states mass, that of one band with both spins which would hold as many carriers as all their valleys do, is 2.54 mₑ. At the edge's own wavevector, the next band of its spin lies 0.16 eV higher. Among the states within 0.1 eV of the edge, that vertical distance falls to about 0.12 eV. The other spin's edge lies about 0.01 eV higher.", "Holes, whose edge lies at Γ: 1.46 mₑ along b, 48.1 along c and 6900 normal to the bc plane, with a harmonic mean of 4.24. Their density-of-states mass, that of one band with both spins which would hold as many carriers as all their valleys do, is 6.21 mₑ. At the edge's own wavevector, the next band of its spin lies 0.32 eV lower. Among the states within 0.1 eV of the edge, that vertical distance falls to about 0.15 eV. The other spin's edge lies about 0.21 eV lower.", "HSE06 puts the valence top at zone-boundary point k = (1, 0, 0), so the holes' masses may differ from these.", "The remaining notes are on the crystal's structure and ground state.", "The crystal's relaxation began in space group R-3m with 18 atoms in the primitive cell, and didn't keep that symmetry.", "In rougher runs, whose k-points may differ, another magnetic order lies only 0.2 meV per Mo above the one that is given, and has a gap in r²SCAN+U that is about 0.3 eV wider."], "on_the_method": {"known_error": "We have no test on magnets or on bands as narrow as its holes', whose masses depend strongly on the functional and the U, and whose real carriers often hop as small polarons."}}, "run_times": {"this_property": ["r²SCAN+U single point with band energies, 6 runs (18 atoms, 128 k-points, spin-polarised): from 10 s (bands at 1 k-point) to 1.8 min (bands at 320 k-points) on 16 vCPUs, summing to 5.6 min.", "BoltzTraP2, band interpolation and Boltzmann transport (18 atoms, 11 bands, 557 irreducible k-points): 12 s on 4 vCPUs (AMD EPYC).", "Together these used 91 vCPU-minutes."]}}